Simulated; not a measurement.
{"material": "amorphous Si₅₁B₂₅Zr₂₄ oxynitride with 24% N", "family": "silicate glasses and oxynitrides", "design": {"base": "Si", "second": "B", "second_percent": 25, "third": "Zr", "third_percent": 24, "fourth": null, "fourth_percent": 0, "nitrogen": 24}, "nominal_atomic_percent": {"B": 9.35, "N": 15.03, "O": 47.58, "Si": 19.07, "Zr": 8.97}, "method": "One cell of this glass, which learned potentials quenched from the melt and DFT then relaxed. One cell's values scatter about the glass's. Springs kept the hot anions from pairing. So fast a quench leaves more disorder than a real glass has, and the composition may really crystallise or unmix. VASP then calculated the cells in r²SCAN+rVV10 at one k-point, without spin. A cell counts as relaxed if no force is over 0.15 eV/Å. A learned potential proposes how the ions follow a strain or a field, and directions in which it slides are pinned. That can leave one cell's modulus a fifth too high. The moduli are Voigt's averages, an upper bound. Neighbours are counted within 1.32 times the cation's usual distance to its three nearest anions, and their means are over the cations. The mean bond length averages each kind of bond's median. The formation energy is from the elements' crystals and molecules, whose runs had their own cutoff and k-meshes, with no correction. The electrons' responses are plain r²SCAN's. The spectrum is of independent electrons on a finer mesh, with the empty bands raised by HSE06's shift. Tauc's line is fitted where α is 30,000 to 200,000 per cm, and no gap is given where it ends well below the cells' lowest transitions. The index is at 633 nm, from ε∞ in a finite field, with that spectrum's dispersion.", "check_against_measurements": {"summary": "Against measurements on dense films and bulk glasses of oxides and oxynitrides, this method's mean error, and its root-mean-square error in a change, were: density 1% low and 5% (45 cases); Young's modulus 18% low and 21% (29 cases); index 1% high and 3% (34 cases); dielectric constant κ 3% low and 37% (76 cases); Tauc gap 13% low and 23% (31 cases, and 1 with no value). Over amorphous materials of all sorts, they were 1% high and 2% for 50 bond lengths, and 1% high and 13% for 53 coordination numbers. No formation energy or thermal conductivity was compared.", "properties": {"density": {"bar": "met", "least_change_taken_as_resolved": "12%"}, "Young's modulus": {"bar": "missed, with an error in a change of 21% (23% among films), against a bar of 11% and 64% for predicting no change", "least_change_taken_as_resolved": "26%"}, "refractive index": {"bar": "missed, with an error in a change of 4.1% among films, against a bar of 3.5% and 19% for predicting no change", "least_change_taken_as_resolved": "7%"}, "dielectric constant κ": {"bar": "missed, with an error in a change of 37% (45% among films), against a bar of 15% and 90% for predicting no change", "least_change_taken_as_resolved": "57%"}, "Tauc gap": {"bar": "missed, with an error in a change of 23%, against a bar of 9% and 39% for predicting no change", "least_change_taken_as_resolved": "26%"}, "mean bond length": {"bar": "missed, with an error in a change of 2.7% among films, against a bar of 2% and 22% for predicting no change", "least_change_taken_as_resolved": "4%"}, "mean coordination number": {"bar": "missed, with an error in a change of 13% (15% among films), against a bar of 10% and 69% for predicting no change", "least_change_taken_as_resolved": "17%"}}}, "caution": "Some of these results are doubtful; see the notes after them.", "atoms_in_the_cell": {"B": 9, "N": 15, "O": 47, "Si": 19, "Zr": 9}, "density_g_per_cm3": 3.34, "youngs_modulus_gpa": 116.255, "mean_coordination": 4.243, "mean_bond_length_angstrom": 1.783, "formation_energy_ev_per_atom": -2.508, "bulk_modulus_gpa": 71.517, "shear_modulus_gpa": 47.294, "failures": [], "structure_from_the_learned_potential": {"cubic_cell_side_angstrom": 10.65, "positions_angstrom": {"B": [[0.46, 4.77, 8.42], [6.359, 9.848, 2.051], [3.055, 8.024, 3.626], [7.315, 0.896, 0.536], [6.681, 3.549, 5.845], [7.774, 3.122, 10.323], [7.955, 10.029, 3.836], [8.76, 3.773, 4.015], [6.586, 0.209, 6.807]], "N": [[0.144, 0.81, 4.868], [3.372, 8.078, 5.24], [0.934, 8.722, 6.217], [0.34, 0.799, 2.039], [4.496, 2.786, 0.437], [2.701, 0.219, 5.8], [5.695, 3.745, 6.788], [1.479, 4.11, 9.199], [0.537, 5.22, 7.03], [1.734, 2.726, 6.622], [6.47, 8.618, 1.287], [7.444, 3.525, 4.789], [6.157, 0.473, 1.3], [4.69, 5.364, 4.676], [6.619, 9.76, 3.478]], "O": [[7.011, 7.096, 4.528], [8.392, 8.67, 10.09], [4.214, 4.481, 8.926], [0.432, 9.673, 10.625], [8.64, 0.432, 3.374], [9.485, 6.961, 3.38], [2.999, 5.228, 0.408], [7.898, 0.296, 6.585], [2.298, 0.706, 0.131], [9.485, 2.77, 3.279], [3.984, 8.525, 7.846], [8.566, 4.58, 7.103], [6.542, 8.579, 8.187], [2.263, 10.154, 8.717], [1.873, 2.957, 1.304], [8.624, 0.507, 0.533], [9.261, 9.056, 1.74], [8.691, 9.114, 4.716], [0.411, 0.737, 7.354], [3.618, 1.706, 8.474], [5.108, 7.022, 9.781], [7.92, 6.544, 8.721], [2.031, 9.06, 3.529], [7.025, 1.971, 10.269], [8.718, 3.427, 0.524], [5.668, 9.995, 6.132], [5.868, 0.954, 7.751], [5.547, 5.851, 1.829], [9.767, 4.459, 4.802], [0.032, 1.984, 9.946], [8.198, 4.751, 2.922], [3.608, 4.22, 2.694], [10.541, 5.212, 1.633], [3.061, 8.744, 0.34], [5.694, 2.627, 2.82], [9.223, 6.809, 5.929], [2.348, 6.617, 8.882], [8.37, 6.619, 1.07], [2.742, 6.712, 3.093], [9.176, 8.738, 7.704], [7.33, 4.006, 9.324], [5.348, 6.504, 7.084], [3.455, 1.141, 2.343], [9.919, 4.879, 9.198], [1.915, 4.725, 4.633], [4.346, 8.414, 3.013], [3.129, 5.204, 6.763]], "Si": [[8.045, 8.163, 8.634], [9.681, 5.282, 6.14], [8.579, 7.453, 4.599], [3.363, 3.822, 1.147], [10.007, 10.342, 1.022], [1.319, 1.258, 5.955], [4.95, 1.701, 1.727], [4.776, 5.14, 6.359], [10.033, 1.273, 3.462], [3.197, 5.339, 3.821], [2.058, 9.764, 10.303], [1.977, 1.286, 1.615], [8.083, 8.21, 0.948], [5.251, 7.589, 8.31], [1.828, 4.306, 6.2], [2.113, 9.365, 5.133], [9.211, 5.856, 2.229], [2.838, 5.187, 9.415], [8.362, 5.049, 8.61]], "Zr": [[9.781, 10.081, 6.408], [0.055, 3.704, 0.318], [6.047, 4.534, 3.216], [2.271, 7.432, 7.012], [4.703, 7.496, 1.062], [3.979, 10.581, 7.425], [5.501, 8.437, 4.699], [1.519, 1.752, 8.739], [5.23, 2.79, 8.921]]}}, "structure_relaxed_by_dft": {"cubic_cell_side_angstrom": 10.627, "positions_angstrom": {"B": [[0.46, 4.78, 8.415], [6.331, 9.813, 2.059], [3.049, 8.029, 3.591], [7.288, 0.879, 0.53], [6.676, 3.53, 5.844], [7.748, 3.115, 10.312], [7.93, 10.01, 3.836], [8.747, 3.758, 4.017], [6.575, 0.216, 6.771]], "N": [[0.153, 0.82, 4.841], [3.342, 8.054, 5.217], [0.907, 8.709, 6.181], [0.33, 0.783, 2.023], [4.494, 2.774, 0.444], [2.691, 0.221, 5.773], [5.681, 3.74, 6.78], [1.473, 4.107, 9.18], [0.539, 5.225, 7.022], [1.761, 2.743, 6.595], [6.436, 8.584, 1.294], [7.446, 3.489, 4.792], [6.138, 0.455, 1.294], [4.687, 5.367, 4.663], [6.602, 9.72, 3.482]], "O": [[7.006, 7.055, 4.507], [8.379, 8.65, 10.081], [4.205, 4.47, 8.903], [0.414, 9.626, 10.595], [8.608, 0.438, 3.367], [9.495, 6.949, 3.384], [3.0, 5.211, 0.417], [7.883, 0.305, 6.539], [2.282, 0.687, 0.124], [9.474, 2.771, 3.261], [3.979, 8.51, 7.828], [8.554, 4.552, 7.105], [6.525, 8.589, 8.184], [2.242, 10.106, 8.681], [1.869, 2.937, 1.301], [8.6, 0.501, 0.522], [9.217, 9.035, 1.759], [8.674, 9.094, 4.711], [0.416, 0.761, 7.321], [3.611, 1.684, 8.47], [5.092, 6.994, 9.763], [7.884, 6.543, 8.686], [2.011, 9.058, 3.491], [7.0, 1.96, 10.24], [8.694, 3.416, 0.536], [5.652, 9.97, 6.105], [5.859, 0.96, 7.721], [5.53, 5.813, 1.822], [9.763, 4.445, 4.799], [0.025, 1.976, 9.925], [8.185, 4.749, 2.933], [3.593, 4.191, 2.703], [10.54, 5.188, 1.654], [3.046, 8.708, 0.334], [5.689, 2.598, 2.829], [9.192, 6.794, 5.935], [2.336, 6.608, 8.87], [8.362, 6.592, 1.071], [2.781, 6.708, 3.03], [9.164, 8.736, 7.694], [7.301, 4.015, 9.323], [5.36, 6.504, 7.066], [3.445, 1.125, 2.343], [9.89, 4.894, 9.199], [1.908, 4.77, 4.621], [4.343, 8.436, 3.0], [3.132, 5.215, 6.751]], "Si": [[8.031, 8.161, 8.622], [9.657, 5.266, 6.138], [8.571, 7.438, 4.594], [3.357, 3.801, 1.153], [9.97, 10.304, 1.018], [1.331, 1.285, 5.916], [4.943, 1.683, 1.726], [4.778, 5.138, 6.348], [10.004, 1.269, 3.441], [3.201, 5.342, 3.799], [2.036, 9.723, 10.267], [1.967, 1.265, 1.614], [8.045, 8.182, 0.957], [5.246, 7.581, 8.299], [1.829, 4.326, 6.182], [2.091, 9.349, 5.101], [9.207, 5.843, 2.237], [2.834, 5.175, 9.4], [8.336, 5.048, 8.604]], "Zr": [[9.778, 10.065, 6.387], [0.052, 3.701, 0.323], [6.051, 4.504, 3.207], [2.253, 7.433, 7.005], [4.662, 7.456, 1.072], [3.966, 10.559, 7.389], [5.488, 8.393, 4.694], [1.515, 1.746, 8.718], [5.229, 2.781, 8.893]]}}, "notes_on_the_results": {"known_limit": "Over the 6 cells of amorphous Si₅₁B₂₅Zr₂₄ oxynitride with 24% N, 8 of the 55 B atoms have only two neighbours. The learned potential's fast quench often leaves such atoms, so boron's coordination here, and the properties that depend on it, needn't be a real glass's."}, "run_times": ["melt and quench on the learned potential PET-MAD-S 1.6 (with VASP's single points, to correct its pressure), 6 runs (96 to 99 atoms): 6,228 to 9,549 s each on 4 vCPUs (AMD EPYC).", "r²SCAN+rVV10 relaxation in VASP, 6 runs (96 to 99 atoms): 346 to 717 s each on 16 vCPUs (AMD EPYC).", "r²SCAN response to a field in VASP, 4 runs (96 to 99 atoms): 1,325 to 2,323 s each on 16 vCPUs (AMD EPYC).", "r²SCAN response to a field in VASP (again, by damped steps, as the Born charges had missed their sum rule), 2 runs (99 atoms): 1,783 to 3,508 s each on 16 vCPUs (AMD EPYC, Intel Xeon).", "r²SCAN+rVV10 force constants in VASP, 4 runs (96 to 99 atoms): 413 to 783 s each on 16 vCPUs (AMD EPYC).", "r²SCAN+rVV10 elastic constants in VASP, 6 runs (96 to 99 atoms): 579 to 1,729 s each on 16 vCPUs (AMD EPYC, Intel Xeon).", "HSE06 levels in VASP, 4 runs (96 to 99 atoms): 120 to 224 s each on 16 vCPUs (AMD EPYC, Intel Xeon).", "r²SCAN optical spectrum in VASP, 4 runs (96 to 99 atoms): 432 to 1,303 s each on 16 vCPUs (AMD EPYC)."]}